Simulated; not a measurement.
{"formula": "Mg2Pt4AlSi3", "space_group": "P-4m2", "property": "optical response and colour of a metal", "method": {"name": "r²SCAN", "program": "dft", "known_error": "In our tests on 21 metals, its reflectance near 633 nm missed the measured one by 4 percentage points in the median, but by 19 to 28 in copper, TiN and AuAl₂, and in an earlier test by 38 in VN."}, "notes": ["The spectrum is that of independent particles, without local fields or spin–orbit coupling. The free electrons' damping isn't calculated, but taken as 0.1 eV. The transitions between bands are smeared by 0.1 eV, and their lifetimes, which would smooth peaks and dips, are left out.", "A reflectance is a flat surface's at normal incidence, and the colour is that of its mirror reflection in daylight. They and ε are means over polarisations. The film is free-standing and has that mean ε, and the sunlight is AM1.5G. The sphere is far smaller than the wavelength, and a value for a range is a mean over photon energy.", "The lowest plasmon is taken as the first energy at which ε₁ rises through zero with an ε₂ under 2, or under 5 if that zero is sharp. The strongest peak of energy loss can lie far higher. Over 8 eV ε₁ often grazes zero, so the plasmon can be many eV wide, and another zero could have counted. Its energy hasn't been tested against measurement."], "values": {"unscreened_plasma_energy_of_free_electrons_eV": 4.77, "least_unscreened_plasma_energy_over_polarisations_eV": 4.53, "polarisation_of_plasmon_and_onset": "none, as they are those of the mean ε", "lowest_plasmon_eV": 19.02, "interband_onset_eV": null, "reflectance_percent": {"450 nm": 50, "550 nm": 54, "633 nm": 54, "650 nm": 56}, "permittivity_at_633_nm": {"ε1": -4.9, "ε2": 14}, "interband_ε2": {"0.5 eV": 68, "0.75 eV": 51, "1 eV": 35, "1.25 eV": 29, "1.5 eV": 22, "2 eV": 14, "3 eV": 8.3, "5 eV": 7.4}, "plasmonic_quality_−ε1/ε2_at_633_nm": 0.35, "colour_CIELAB": {"L*": 78, "a*": -2, "b*": 3, "C*": 4}, "sunlight_absorbed_by_an_opaque_piece_percent": 37, "daylight_through_a_10_nm_film_percent": 30, "width_of_hyperbolic_range_eV": 0.0, "absorption_of_a_small_sphere_in_water_um2_per_um3": {"400 to 700 nm": 21, "700 to 1350 nm": 5.4}, "mean_interband_ε2_from_800_to_2500_nm": 39}, "structure": {"cell": {"a": 3.907, "c": 10.736}, "sites": [["Mg", "2g", 0, 0.5, 0.2582], ["Pt", "1a", 0, 0, 0], ["Pt", "1b", 0.5, 0.5, 0], ["Pt", "2g", 0, 0.5, 0.645], ["Al", "1c", 0.5, 0.5, 0.5], ["Si", "1d", 0, 0, 0.5], ["Si", "2g", 0, 0.5, 0.8621]], "relaxed_in": "r²SCAN", "starting_structure": "a calculated one from the Alexandria database"}, "ground_state": {"method": "r²SCAN", "program": "dft", "energy_above_hull_meV_per_atom": 108, "magnetic_order": "none"}, "notes_on_the_results": {"notes": ["The free electrons' plasma energy is 4.77 eV (4.9 across c and 4.5 along c). The mean ε₁ first rises through zero at 3.39 eV, but with an ε₂ of 7.2 that is too damped to count as a plasmon. The lowest zero that is sharp, or has little loss, is the plasmon at 19.02 eV. By axis, the lowest plasmons are: none under 8 eV (a zero at 2.66 eV is too damped) across c and 3.62 eV along c.", "Up to 8 eV, the mean ε₂ of the transitions between bands has a local peak of 9.3 at 4.1 eV. It is already over 1 at 0.3 eV, the lowest energy that is looked at, so no onset is given. A clear window, in which it stays under 1 just above the plasmon, is looked for only where the plasmon lies under 5 eV.", "At 633 nm, by axis, ε is −2.0 + 11i across c and −11 + 18i along c. Depending on the polarisation, it reflects 48% across c and 66% along c, a contrast of 17 points by the unrounded values.", "Between 0.5 and 5 eV, a small sphere of it in water absorbs with its most prominent peak at 3.45 eV, where its cross-section for each volume is 51 μm² per μm³ and ε is −2.9 + 3.8i for the polarisation that absorbs most. The sphere's plasmon needs ε₁ near −3.5 and a small ε₂.", "From 6.56 eV to 8 eV, the highest that is looked at, ε₁ is negative for one polarisation and positive for another, and that is the widest of several such stretches. But to count as hyperbolic it has to be larger in size than ε₂ in both, and no such range is 0.05 eV wide. Within that stretch it comes nearest at 7.56 eV, where ε is 0.95 + 4.9i across c and −1.0 + 5.1i along c."]}, "run_times": {"this_property": ["r²SCAN single point with independent-particle optics (10 atoms, 384 k-points, 192-point k-mesh for the optics, 126 bands, k·p interpolation between the k-points): 2.0 min on 4 vCPUs (Intel Xeon)."]}}